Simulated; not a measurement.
{"conductor": "Mo (bcc)", "boundary": "Σ3 (111)[1-10] symmetric tilt boundary", "disorientation_deg": 60.0, "guest": "W", "series": ["The resistance that guests add to the Σ3 (111)[1-10] symmetric tilt boundary of Mo (bcc)", "The resistance that W adds to conductors' grain boundaries"], "method": "Landauer transmission at zero bias between two semi-infinite perfect crystals, from plane-wave PAW DFT in our DFT code, in r²SCAN, PBEsol and LAK (the meta-GGA of Lebeda, Aschebrock and Kümmel), all on one structure. The junction's potential comes from a slab of 53 atoms, with about 15 Å or more of each crystal, k-points that span 38 Å or more, a Gaussian smearing of 0.1 eV and no search for lower electronic states. Each crystal's potential comes from a bulk run of its own. The plane waves fade out smoothly around 450 eV in r²SCAN, 330 eV in PBEsol and 570 eV in LAK. The conductance per area, G, is averaged over the electrons' energies at 300 K, with the atoms at rest, and is summed over 1,309 inequivalent k-points in r²SCAN, which the program refined. With G₁ and G₂ the perfect crystals' ballistic conductances, the specific resistance is 1/G − (1/G₁ + 1/G₂)/2, a formula that takes the arriving electrons' directions to be randomised. 1 fΩ m² is 10⁻¹⁵ Ω m². Those sizes and methods are of the cell with 5.82 guests per nm². The clean boundary has the same cutoffs, in its own repeat.", "structure_found_by": "The clean boundary is flat, ordered and at 0 K. 2,861 trials on interatomic potentials, ranked by the learned potential PET-MAD, proposed its forms. r²SCAN relaxed the best in a periodic bicrystal, whose boundaries are about 14 Å apart, and this is the lowest that ended soundly, or the simplest that ties with it. It was then set between two perfect crystals at r²SCAN's lattice, which were held at the offset of that bicrystal's grains, and r²SCAN relaxed the 19 Å between them again, in a slab with about 7 Å or more of each. At 1.45 guests per nm², a learned potential proposed the guest's sites, r²SCAN relaxed 9 of them, and the lowest sound one was taken. Each denser cell starts from that site in a smaller repeat, with no new search, so it needn't be the lowest form at its coverage, and whether it would form wasn't calculated. Every cell was relaxed as a bicrystal with guests at one of its two boundaries, whose grains could part and slide, and then between perfect crystals as the clean one was. The guests are an ordered array, and not a random one. The dilute guest had no moment over 0.1 μB, so no cell has spin.", "tests": "On 15 ordered grain boundaries in 11 conductors, 25 Å of each crystal in the slab changed the resistance by at most 0.5%. Relaxing a region about 10 Å thicker around each of those boundaries changed its resistance by at most 2%. As a second code, SIESTA with TBtrans repeated 200 of our smaller ordered boundaries in PBEsol, on the same structures and by the same formula. Of those, 95 had a guest, and 183 were drawn at random. It gave no result on 2 more. Our DFT code's whole resistance differed from SIESTA's by a median 1.3%, and by at most 20%. In seven null tests, in which the guest was the host's own atom in a shaken supercell, the resistance came within 1.5% of the clean boundary's, and our margin for a real change is twice that. Without the refined run, what the guests add in the main method moved by a median 0.2% of the clean boundary's resistance, and by at most 3%, in 51 cells of 19 cases. A null test at copper's coherent twin was then 3.6% off, so without that run the margin is 7% at a boundary that reflects under a tenth.", "lab_check": "We found no usable measurement of what a known amount of an impurity adds to a boundary's resistance. On elemental metals' clean boundaries this method missed its lab check, as in earlier studies, since real polycrystals resisted up to several times as much.", "the_dilute_site": {"about": "In r²SCAN, PBEsol and RPBE, on r²SCAN's structures, scaled to each method's lattice, at a fixed length and at 0 K. A negative energy favours the boundary over the guest's lowest site in the bulk. In 20 tests, twice the area moved such an energy by about 0.04 eV on average (3 to 6% of the mean size), and by 0.2 eV at most. The lab check above isn't of these energies.", "sort": "in place of Mo", "distance_from_the_boundary's_plane_A": 2.84, "segregation_energy_eV": {"r²SCAN": 0.0, "PBEsol": 0.0, "RPBE": 0.0}}, "by_coverage": [{"guests_per_nm2": 1.45, "guests'_spacing_along_their_rows_and_between_those_A": [8.9, 7.7], "doubts": ["Some of these results are doubtful; see the notes after them."], "results": {"r²SCAN": {"specific_resistance_fOhm_m2": 0.794, "conductance_per_fOhm_m2": 0.6171, "perfect_crystal's_ballistic_conductance_per_fOhm_m2": 1.21, "percent_of_channels_reflected": 49.0, "program's_estimate_of_the_k_sum's_error_in_the_conductance_percent": 0.8}, "PBEsol": {"specific_resistance_fOhm_m2": 0.783, "conductance_per_fOhm_m2": 0.6325, "perfect_crystal's_ballistic_conductance_per_fOhm_m2": 1.25, "percent_of_channels_reflected": 49.5, "program's_estimate_of_the_k_sum's_error_in_the_conductance_percent": 0.9}, "LAK": {"specific_resistance_fOhm_m2": 0.815, "conductance_per_fOhm_m2": 0.5966, "perfect_crystal's_ballistic_conductance_per_fOhm_m2": 1.16, "percent_of_channels_reflected": 48.6, "program's_estimate_of_the_k_sum's_error_in_the_conductance_percent": 0.8}}, "clean_boundary's_specific_resistance_fOhm_m2": {"r²SCAN": 0.787, "PBEsol": 0.773, "LAK": 0.807}, "added_resistance_fOhm_m2": {"r²SCAN": 0.007, "PBEsol": 0.01, "LAK": 0.008}, "added_as_percent_of_the_clean": {"r²SCAN": 1, "PBEsol": 1, "LAK": 1}, "agreement": "The change is within our margin of 3% in every method.", "in_r²SCAN": {"guest's_neighbours_within_1.25_times_its_shortest_bonds_A": {"Mo": [2.73, 2.73, 2.74, 2.74, 2.74, 2.74, 2.75, 2.85, 3.04, 3.04, 3.05, 3.15, 3.15, 3.16]}, "widening_over_the_clean_boundary_A": 0.0, "grains'_slide_from_the_start_A": 0.01, "largest_change_in_a_distance_under_3.5_A_from_the_start_A": 0.01, "guest's_Bader_charge_e": -0.12}, "notes_on_the_results": {"doubts": ["In r²SCAN and PBEsol and LAK this cell or the clean one lacks the second, refined self-consistent run, so their difference is less sure."]}}, {"guests_per_nm2": 2.91, "guests'_spacing_along_their_rows_and_between_those_A": [4.5, 7.7], "doubts": ["Some of these results are doubtful; see the notes after them."], "results": {"r²SCAN": {"specific_resistance_fOhm_m2": 0.797, "conductance_per_fOhm_m2": 0.6159, "perfect_crystal's_ballistic_conductance_per_fOhm_m2": 1.21, "percent_of_channels_reflected": 49.1, "program's_estimate_of_the_k_sum's_error_in_the_conductance_percent": 0.8}, "PBEsol": {"specific_resistance_fOhm_m2": 0.785, "conductance_per_fOhm_m2": 0.6312, "perfect_crystal's_ballistic_conductance_per_fOhm_m2": 1.25, "percent_of_channels_reflected": 49.6, "program's_estimate_of_the_k_sum's_error_in_the_conductance_percent": 0.8}, "LAK": {"specific_resistance_fOhm_m2": 0.821, "conductance_per_fOhm_m2": 0.5951, "perfect_crystal's_ballistic_conductance_per_fOhm_m2": 1.16, "percent_of_channels_reflected": 48.8, "program's_estimate_of_the_k_sum's_error_in_the_conductance_percent": 1.0}}, "clean_boundary's_specific_resistance_fOhm_m2": {"r²SCAN": 0.787, "PBEsol": 0.773, "LAK": 0.807}, "added_resistance_fOhm_m2": {"r²SCAN": 0.011, "PBEsol": 0.013, "LAK": 0.014}, "added_as_percent_of_the_clean": {"r²SCAN": 1, "PBEsol": 2, "LAK": 2}, "agreement": "The change is within our margin of 3% in every method.", "in_r²SCAN": {"guest's_neighbours_within_1.25_times_its_shortest_bonds_A": {"Mo": [2.73, 2.73, 2.74, 2.74, 2.74, 2.74, 2.74, 2.85, 3.04, 3.05, 3.05, 3.15, 3.16, 3.16]}, "widening_over_the_clean_boundary_A": 0.0, "grains'_slide_from_the_start_A": 0.03, "largest_change_in_a_distance_under_3.5_A_from_the_start_A": 0.05, "guest's_Bader_charge_e": -0.12}, "notes_on_the_results": {"doubts": ["In r²SCAN and PBEsol and LAK this cell or the clean one lacks the second, refined self-consistent run, so their difference is less sure."]}}, {"guests_per_nm2": 5.82, "guests'_spacing_along_their_rows_and_between_those_A": [4.5, 3.9], "doubts": ["Some of these results are doubtful; see the notes after them."], "results": {"r²SCAN": {"specific_resistance_fOhm_m2": 0.827, "conductance_per_fOhm_m2": 0.6055, "perfect_crystal's_ballistic_conductance_per_fOhm_m2": 1.21, "percent_of_channels_reflected": 50.0, "program's_estimate_of_the_k_sum's_error_in_the_conductance_percent": 0.8}, "PBEsol": {"specific_resistance_fOhm_m2": 0.812, "conductance_per_fOhm_m2": 0.6202, "perfect_crystal's_ballistic_conductance_per_fOhm_m2": 1.25, "percent_of_channels_reflected": 50.3, "program's_estimate_of_the_k_sum's_error_in_the_conductance_percent": 0.7}, "LAK": {"specific_resistance_fOhm_m2": 0.854, "conductance_per_fOhm_m2": 0.5836, "perfect_crystal's_ballistic_conductance_per_fOhm_m2": 1.16, "percent_of_channels_reflected": 49.8, "program's_estimate_of_the_k_sum's_error_in_the_conductance_percent": 0.7}}, "clean_boundary's_specific_resistance_fOhm_m2": {"r²SCAN": 0.787, "PBEsol": 0.773, "LAK": 0.807}, "added_resistance_fOhm_m2": {"r²SCAN": 0.04, "PBEsol": 0.039, "LAK": 0.047}, "added_as_percent_of_the_clean": {"r²SCAN": 5, "PBEsol": 5, "LAK": 6}, "agreement": "All 3 methods with a value have it raise the resistance, by 5% to 6%.", "in_r²SCAN": {"guest's_neighbours_within_1.25_times_its_shortest_bonds_A": {"Mo": [2.73, 2.74, 2.74, 2.74, 2.74, 2.74, 2.74, 2.86, 3.05, 3.05, 3.05, 3.16, 3.16, 3.16]}, "widening_over_the_clean_boundary_A": 0.03, "grains'_slide_from_the_start_A": 0.29, "largest_change_in_a_distance_under_3.5_A_from_the_start_A": 0.15, "guest's_Bader_charge_e": -0.12}, "notes_on_the_results": {"doubts": ["In r²SCAN and PBEsol and LAK this cell or the clean one lacks the second, refined self-consistent run, so their difference is less sure."]}}], "the_boundary": {"about": "In r²SCAN, for the clean boundary in the periodic bicrystal. A bond joins atoms within 3.8 Å. An atom is disturbed if its neighbours lie, as a root mean square, over a tenth of the shortest bond from their places in either grain.", "lattice_constants_A": [3.151, 3.151, 3.151], "energy_J_m2": 2.026, "excess_volume_A3_per_A2": 0.26, "repeat's_area_A2": 17.2, "the_boundary's_plane_is": "no mirror or glide plane", "disturbed_atoms_per_nm2": 29.1, "net_bonds_missing_per_nm2": 23.3, "shortest_distances_A": {"bicrystal": {"Mo–Mo": 2.44}, "bulk": {"Mo–Mo": 2.73}}}, "structure_at_5.82_guests_per_nm2": {"guest's_place_among_the_atoms_between_counted_from_0": 7, "repeat_in_the_plane_A": [[4.4559, 0.0, 0.0], [2.2279, 3.8589, 0.0]], "lower_crystal": {"fills_the_heights_below_A": 4.236, "vectors_A": [[2.2279, -3.8589, 0.0], [4.4559, 0.0, 0.0], [2.2279, -1.2863, 0.9096]], "atoms_A": [["Mo", 1.109, 0.623, 6.509]]}, "atoms_between_A": [["Mo", 5.565, 3.196, 4.697], ["Mo", 3.337, 1.909, 5.592], ["Mo", 1.109, 0.623, 6.507], ["Mo", 5.565, 3.196, 7.407], ["Mo", 3.337, 1.909, 8.34], ["Mo", 1.11, 0.623, 9.245], ["Mo", 5.566, 3.196, 10.133], ["W", 3.338, 1.91, 11.077], ["Mo", 1.11, 0.623, 12.005], ["Mo", 5.566, 3.196, 12.707], ["Mo", 3.345, 1.911, 13.934], ["Mo", 5.581, 3.198, 15.144], ["Mo", 1.125, 0.626, 15.849], ["Mo", 3.353, 1.912, 16.785], ["Mo", 5.581, 3.198, 17.714], ["Mo", 1.126, 0.626, 18.612], ["Mo", 3.354, 1.912, 19.513], ["Mo", 5.582, 3.198, 20.444], ["Mo", 1.126, 0.626, 21.344], ["Mo", 3.354, 1.912, 22.26], ["Mo", 5.582, 3.198, 23.154]], "upper_crystal": {"fills_the_heights_above_A": 23.616, "vectors_A": [[-2.2279, 3.8589, 0.0], [-4.4559, 0.0, 0.0], [-2.2279, 1.2863, 0.9096]], "atoms_A": [["Mo", 5.582, 3.198, 20.433]]}}, "notes_on_the_results": {"doubts": ["In r²SCAN the guest hardly binds to this boundary, if at all, so it wouldn't gather there. Its site lies 2.8 Å from the plane, inside a grain."]}, "run_times": ["r²SCAN relaxation between two leads, in our DFT code, 2 runs (37 atoms): 53 to 74 s each on 16 vCPUs (AMD EPYC).", "r²SCAN relaxation of a bicrystal and its third vector, in our DFT code (120 atoms): 254 s on 32 vCPUs (Intel Xeon).", "r²SCAN relaxation of a bicrystal and its third vector, in our DFT code (120 atoms): 15 s on one H200.", "r²SCAN relaxation between two leads, in our DFT code (148 atoms): 22 s on one H100.", "r²SCAN transmission in our DFT code, 2 runs (106 to 212 atoms): 160 to 398 s each on one H100.", "PBEsol transmission in our DFT code, 2 runs (106 to 212 atoms): 153 to 332 s each on one H100.", "LAK transmission in our DFT code, 2 runs (106 to 212 atoms): 164 to 485 s each on one H100.", "r²SCAN transmission in our DFT code, 2 runs (53 atoms): 677 to 721 s each on 16 vCPUs (AMD EPYC).", "PBEsol transmission in our DFT code, 2 runs (53 atoms): 798 to 1,674 s each on 16 vCPUs (AMD EPYC).", "LAK transmission in our DFT code, 2 runs (53 atoms): 872 to 1,828 s each on 16 vCPUs (AMD EPYC).", "r²SCAN relaxation of a bicrystal and its third vector, in our DFT code, 4 runs (30 to 60 atoms): 35 to 91 s each on 16 vCPUs (AMD EPYC).", "r²SCAN relaxation between two leads, in our DFT code (74 atoms): 163 s on 32 vCPUs (Intel Xeon)."]}